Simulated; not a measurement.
{"formula": "Mg3Ir3CuGa2", "space_group": "P-62m", "property": "optical response and colour of a metal", "method": {"name": "r²SCAN", "program": "dft", "known_error": "In our tests on 21 metals, its reflectance near 633 nm missed the measured one by 4 percentage points in the median, but by 19 to 28 in copper, TiN and AuAl₂, and in an earlier test by 38 in VN."}, "notes": ["The spectrum is that of independent particles, without local fields or spin–orbit coupling. The free electrons' damping isn't calculated, but taken as 0.1 eV. The transitions between bands are smeared by 0.1 eV, and their lifetimes, which would smooth peaks and dips, are left out.", "A reflectance is a flat surface's at normal incidence, and the colour is that of its mirror reflection in daylight. They and ε are means over polarisations. The film is free-standing and has that mean ε, and the sunlight is AM1.5G. The sphere is far smaller than the wavelength, and a value for a range is a mean over photon energy.", "The lowest plasmon is taken as the first energy at which ε₁ rises through zero with an ε₂ under 2, or under 5 if that zero is sharp. The strongest peak of energy loss can lie far higher. Over 8 eV ε₁ often grazes zero, so the plasmon can be many eV wide, and another zero could have counted. Its energy hasn't been tested against measurement."], "values": {"unscreened_plasma_energy_of_free_electrons_eV": 5.08, "least_unscreened_plasma_energy_over_polarisations_eV": 4.73, "polarisation_of_plasmon_and_onset": "none, as they are those of the mean ε", "lowest_plasmon_eV": 14.71, "interband_onset_eV": null, "reflectance_percent": {"450 nm": 45, "550 nm": 51, "633 nm": 56, "650 nm": 56}, "permittivity_at_633_nm": {"ε1": -4.3, "ε2": 15}, "interband_ε2": {"0.5 eV": 49, "0.75 eV": 31, "1 eV": 26, "1.25 eV": 22, "1.5 eV": 22, "2 eV": 14, "3 eV": 12, "5 eV": 10}, "plasmonic_quality_−ε1/ε2_at_633_nm": 0.3, "colour_CIELAB": {"L*": 77, "a*": 3, "b*": 7, "C*": 7}, "sunlight_absorbed_by_an_opaque_piece_percent": 42, "daylight_through_a_10_nm_film_percent": 36, "width_of_hyperbolic_range_eV": 0.0, "absorption_of_a_small_sphere_in_water_um2_per_um3": {"400 to 700 nm": 17, "700 to 1350 nm": 6.2}, "mean_interband_ε2_from_800_to_2500_nm": 28}, "structure": {"cell": {"a": 7.222, "c": 2.883}, "sites": [["Mg", "3f", 0.2818, 0, 0], ["Ir", "3g", 0.6219, 0, 0.5], ["Cu", "1b", 0, 0, 0.5], ["Ga", "2c", "1/3", "2/3", 0]], "relaxed_in": "r²SCAN", "starting_structure": "a calculated one from the Alexandria database"}, "ground_state": {"method": "r²SCAN", "program": "dft", "energy_above_hull_meV_per_atom": 89, "magnetic_order": "none"}, "notes_on_the_results": {"notes": ["The free electrons' plasma energy is 5.08 eV (5.2 across c and 4.7 along c). The mean ε₁ first rises through zero at 2.41 eV, but with an ε₂ of 10 that is too damped to count as a plasmon. The lowest zero that is sharp, or has little loss, is the plasmon at 14.71 eV.", "Up to 8 eV, the mean ε₂ of the transitions between bands has a local peak of 10 at 4.2 eV. It is already over 1 at 0.3 eV, the lowest energy that is looked at, so no onset is given. A clear window, in which it stays under 1 just above the plasmon, is looked for only where the plasmon lies under 5 eV.", "At 633 nm, by axis, ε is −10 + 17i across c and 7.6 + 10i along c. Depending on the polarisation, it reflects 65% across c and 37% along c, a contrast of 28 points.", "The absorption of a small sphere of it in water has no strong, clear peak between 0.5 and 5 eV, but rises to 46 μm² per μm³ by 5 eV. The sphere's plasmon needs ε₁ near −3.5 and a small ε₂.", "From 1.22 eV to 3.84 eV, ε₁ is negative for one polarisation and positive for another, and that is the widest of several such stretches. But to count as hyperbolic it has to be larger in size than ε₂ in both, and no such range is 0.05 eV wide. Within that stretch it comes nearest at 2.04 eV, where ε is −9.6 + 15i across c and 7.2 + 11i along c."]}, "run_times": {"this_property": ["r²SCAN single point with independent-particle optics (9 atoms, 540 k-points, 121 bands, k·p interpolation between the k-points): 4.6 min on 4 vCPUs (Intel Xeon)."]}}